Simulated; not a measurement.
{"fragment": "C2", "formula": "C2", "face": "Mo(110)", "about": "Part of a network of reactions for the thermal atomic layer deposition of Mo on itself. The slab was cut from the crystal at rev-vdW-DF2's lattice (a = 3.149 Å), and is 6.7 Å thick, with its lowest 50% of atoms held. In rev-vdW-DF2's tests of this slab with Cl, CO and an adatom, a finer k-mesh than the energies' moved an energy of adsorption by up to 0.03 eV (1.5%), a wider cell (where the site was the same) by 0.02 eV (0.8%), and more held layers by 0.02 eV (0.9%), where the percentages are of those energies' mean size. ", "method": "Plane-wave PAW DFT. rev-vdW-DF2 made the structures and vibrations, from starts that learned potentials proposed, and r²SCAN+rVV10, optB88-vdW and RPBE are single points on those structures. optB88-vdW is close kin to rev-vdW-DF2, so their agreement shows little, and RPBE has no dispersion, so it binds large fragments too weakly. A star marks what is adsorbed. Each fragment is alone in its cell on a clean face, where a film that grows is crowded and rough. Energies are electronic, with no zero-point energy unless they say so. The slab is Mo64, with its lowest 32 atoms held, in a cell of 1.12 nm² by 20 Å, with a dipole correction. Its k-mesh is 2×2 shifted for structures and 3×3 for energies, which are extrapolated from a Gaussian smearing of 0.2 eV. Each energy had a search for lower electronic states. rev-vdW-DF2's also tested for a magnet, and the other methods have spin only where it found one. Free molecules and solids were relaxed in rev-vdW-DF2 too, in cells and meshes of their own, and each method has one cutoff for them and the slab. Atoms count as bonded within 1.22 times the sum of their covalent radii plus 0.1 Å, and hollows of different stacking aren't told apart. Wavenumbers are with the slab held still, so by the reduced mass the stretch of a bond to one of its atoms is too low, by up to about half where that atom is much the lighter.", "search": "The learned potential PET-MAD relaxed 40 starts, which were made by docking it at random sites. It then tried 16 changes to the lowest. Another learned potential relaxed 48 more starts. DFT relaxed 2 of the proposed structures.", "known_errors": ["Against 9 binding energies of H, O and small molecules on Ru, Rh and Ir, derived from measurements, the mean absolute error was 0.33 eV (29% of the mean size) in rev-vdW-DF2, 0.49 (43%) in r²SCAN+rVV10, 0.33 (29%) in optB88-vdW and 0.29 (25%) in RPBE. In rev-vdW-DF2, all of them were too strong. RPBE's error is mostly that of NH₃ and two alkanes, which it binds too weakly or not at all. In rev-vdW-DF2, 7 differences between them of over 0.2 eV (0.61 on average) were 25% off, and 100% had the right sign. So rev-vdW-DF2 missed our pass mark (0.2 eV and 25%, with differences under 50% off and 85% right in sign). Trends between faces are barely tested. No measured case had a halogen, a precursor or a large ligand, or was on Mo or a compound.", "No measured case had B, Si, P, a bare cluster or a C–C scission, and the error in an energy of formation grows with each atom.", "A random 75 early fragments were searched again, about three times as hard and from another seed. In rev-vdW-DF2 that found a state over 0.1 eV lower (3% of a mean formation energy) in 6 of them, by at most 0.8 eV. The larger ones among them had had about 50 to 65 starts on PET-MAD, where later ones have 112."], "formation_energy_eV": {"reaction": "2 CH4(g) → C2* + 4 H2(g)", "rev-vdW-DF2": 1.6, "r²SCAN+rVV10": 1.78, "optB88-vdW": 1.64, "RPBE": 2.2, "range": "0.60 eV, 33% of their mean size (0.18 eV without RPBE)", "signs": "agree"}, "formation_energy_per_atom_eV": {"rev-vdW-DF2": 0.8, "r²SCAN+rVV10": 0.89, "optB88-vdW": 0.82, "RPBE": 1.1}, "in_rev-vdW-DF2": {"bonded": "C to 3 Mo (×2)", "bonds_to_the_slab_Å": {"C1–Mo(s)": [2.06, 2.21, 2.21], "C2–Mo(s)": [2.06, 2.21, 2.21]}, "own_bonds_Å": {"C1–C2": 1.35}, "bader_charge_e": -1.46, "bader_charges_e": {"C1": -0.73, "C2": -0.73}, "work_function_eV": {"clean": 4.84, "with_it": 4.97}, "d_band_centre_of_the_bonded_atoms_when_clean_eV": -0.21, "largest_move_of_a_slab_atom_Å": 0.14, "wavenumbers_cm-1": "404 409 441 474 549 1338", "poses_and_their_eV_above_it_on_the_structures_mesh": [["C to 3 Mo (×2)", 0.0], ["C to 3 Mo (×2)", 0.53]], "structure_Å": "C1 0.00 0.00 1.36; C2 -1.10 0.78 1.36; Mo(s) 0.39 1.73 0.04; Mo(s) 1.33 -0.94 0.11; Mo(s) -1.50 -0.94 0.04; Mo(s) -2.44 1.72 0.11"}, "run_times": ["a search for a fragment's poses with the learned potential PET-MAD (66 atoms): 63 s on 16 vCPUs (AMD EPYC).", "relaxations with a learned potential, and not DFT (66 atoms): 4 s on one shared H100.", "rev-vdW-DF2 relaxation of a slab, 3 runs (64 to 66 atoms): 29 to 38 s each on 16 vCPUs (AMD EPYC).", "rev-vdW-DF2 single point on a slab, with a search for lower electronic states, 3 runs (64 to 66 atoms): 16 to 314 s each on 16 vCPUs (AMD EPYC).", "r²SCAN+rVV10 single point on a slab, with a search for lower electronic states, 2 runs (64 to 66 atoms): 92 to 113 s each on 16 vCPUs (AMD EPYC).", "optB88-vdW single point on a slab, with a search for lower electronic states, 2 runs (64 to 66 atoms): 31 to 34 s each on 16 vCPUs (AMD EPYC).", "RPBE single point on a slab, with a search for lower electronic states, 2 runs (64 to 66 atoms): 24 to 35 s each on 16 vCPUs (AMD EPYC).", "rev-vdW-DF2 force constants of an adsorbate by finite differences in the DFT code (66 atoms): 110 s on 16 vCPUs (AMD EPYC)."]}